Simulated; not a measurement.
{"formula": "Y2Au2Pb", "space_group": "P4_2/mnm", "property": "vacancy", "of": {"defect": "Au vacancy", "charge": 0}, "method": {"name": "r²SCAN supercell, relaxed in a fixed cell", "program": "dft", "known_error": "In 25 pure metals the vacancy's energy was 0.3 eV from the measured one on average and up to 1.1 eV off; no alloy or metallic compound was checked, and of magnetic compounds only two oxides, whose O vacancies were 0.3 and 0.9 eV too high."}, "notes": ["It is in a supercell of 60 atoms that repeats every 11.0 Å.", "Its cell was run without spin, so no moment was looked for.", "In the compound the chemical potential of Au is at most its element's, and wherever it is lower, the vacancy costs less by as much.", "The values leave out spin–orbit coupling."], "values": {"formation_energy_with_its_atom_put_in_its_element_eV": 1.63, "the_same_with_no_atom_moved_eV": 1.79, "element_as": "fcc Au (space group Fm-3m)", "change_of_net_moment_muB": null}, "structure": {"cell": {"a": 7.992, "c": 7.488}, "sites": [["Y", "4f", 0.1573, 0.1573, 0], ["Y", "4g", 0.3178, 0.6822, 0], ["Au", "8j", 0.3742, 0.3742, 0.2219], ["Pb", "4d", 0, 0.5, 0.25]], "relaxed_in": "r²SCAN", "starting_structure": "a calculated one from the Materials Cloud three-dimensional crystals database, as copied in the data set Massive Atomic Diversity"}, "ground_state": {"method": "r²SCAN", "program": "dft", "energy_above_hull_meV_per_atom": 3, "magnetic_order": "none"}, "notes_on_the_results": {"notes": ["Relaxing moves the nearest atoms: 2 Au by between 0.18 Å inwards and 0.14 Å outwards; 6 Y by between 0.08 Å inwards and 0.04 Å outwards; 2 Pb by 0.07 Å inwards.", "A learned potential (PET-OMat) gave DFT its first guess, and found no other low minimum by pushing the atoms around this vacancy."]}, "run_times": {"this_property": ["The learned potential PET-OMat, relaxations of a supercell with a vacancy (59 atoms, 1 defect position): 25 s on 16 vCPUs (AMD EPYC).", "r²SCAN relaxation in a fixed cell, 2 runs (16 k-points): 57 s (60 atoms, 4 steps) and 70 s (59 atoms, 5 steps) on 16 vCPUs (AMD EPYC).", "r²SCAN single point, 4 runs: from 21 s (20 atoms, 288 k-points) to 3.9 min (59 atoms, 96 k-points) on 16 vCPUs (AMD EPYC), summing to 6.8 min.", "r²SCAN single point (20 atoms, 48 k-points): 29 s on 4 vCPUs (AMD EPYC).", "Together these used 2.5 vCPU-hours.", "Its runs, timed or not, include those on the perfect crystal, but not any shared ones behind its element's energy."]}}